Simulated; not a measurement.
{"property": "migration barrier of a dopant or an impurity", "host": "TiO2", "host_structure": "anatase", "guest": "Ni", "defect": "interstitial Ni", "charge": 2, "unpaired_electrons": 2, "choice_of_charge": "A rough first look in r²SCAN tried the charges +2, +1 and 0, and set aside 0, for which it had no lowest form that held its carriers. This one was taken as the lowest of the rest over part of the gap. It needn't be the stable one at a given Fermi level.", "definition": "The highest point of the lowest path that was found on which the guest can travel without end in at least one direction, counted from the defect's lowest form (a form is a relaxed local minimum), at a fixed charge and spin. As for diffusion in equilibrium, the path needn't pass through that form, though a guest that starts there has to get out of it first. The guest may take a host atom's site while that atom stays beside it (within 3.3 Å for the lowest form, unless the path has a lower one, and about 4.7 Å on the way, or 0.3 Å more in the larger cell). It leaves out the energy to form the defect, and any trapping at others.", "method": "Plane-wave PAW DFT in our DFT code, on the host's r²SCAN lattice, with the supercell fixed and all atoms free. Forms were relaxed from many starts and joined by climbing-image elastic bands, in r²SCAN at 420 eV, in 96 sites with one mean-value k-point. The search then went on from its low forms and hops in 216 sites with one mean-value k-point. In all it took 160 relaxations and 93 bands in r²SCAN. r²SCAN's barrier is from single points on the deciding structures, at 520 eV with 2×2×2 k-points. HSE06's adds to each of those the change from r²SCAN to HSE06 in the 96-site cell, where both relaxed the forms and the bands. HSE06 had no search of its own. The number of unpaired electrons was held, and a path on which it changes could be lower. A charged cell has a uniform background, and no correction, which would nearly cancel in a barrier. There is no zero-point, thermal, spin–orbit or added dispersion term.", "known_errors": "Against measured barriers of interstitials, r²SCAN missed 13 in covalent semiconductors, mostly silicon, by 0.11 eV on average (at worst 0.75 too low); 5 of H, Li and He in TiO₂, SnO₂ and In₂O₃ by 0.42 eV on average (at worst 1.15 too low); and 10 loosely measured ones, most in nitrides, by 0.43 eV on average (at worst 1.15 too low). HSE06 did about as well. None was of a halogen or in HfO₂, ZrO₂ or Al₂O₃, and a measured barrier can include trapping or be along a harder direction. The search can miss a lower form or path. A second one, with other random starts and twice the effort, moved 3 of 97 barriers by over 0.1 eV. VASP, on the same structures, came within 0.02 eV of 18 r²SCAN barriers of closed-shell defects in hosts with a gap, on average, and 0.11 at worst.", "migration_barrier_eV": {"r2SCAN": 0.65, "HSE06": 0.67}, "r2SCAN_barrier_is_for_travel": "in all three dimensions", "directions": {"about": "These are r²SCAN's as relaxed, and those by extent count from form A. Directions and planes are in the conventional cell, and stand for their equivalents, which together may span more dimensions than one path does. All but the lowest had a lighter search, and so are upper bounds.", "r2SCAN_barriers_by_extent_of_travel_eV": {"in all three dimensions": 0.65}}, "path": {"about": "Structures and energies here are r²SCAN's as relaxed, before the final single points, and energies count from form A. A letter stands for all of a form's copies by symmetry, and a hop may be taken either way. Up to five of the lowest forms are listed, with those on the path. Other atoms than those named may lie well off their sites.", "forms": {"A": {"r2SCAN_energy_eV": 0.0, "is": "Ni between the sites. Nearest to the guest are 5 O at 1.95 to 2.07 Å."}, "B": {"r2SCAN_energy_eV": 0.13, "is": "Ni between the sites. Nearest to the guest are 6 O at 1.94 to 2.08 Å."}, "C": {"r2SCAN_energy_eV": 0.88, "is": "Ni on a site of Ti, with a displaced Ti atom 2.6 Å from it. Nearest to the guest are 6 O at 1.93 to 2.12 Å."}}, "hops": [{"hop": 1, "between": ["B", "A"], "largest_moves": "Ni by 1.2 Å", "r2SCAN_energies_along_it_eV": [0.13, 0.29, 0.65, 0.1, 0.0], "is_the_highest": true, "its_moments_or_occupations_change_on_the_way": true}], "a_sequence_of_hops_that_repeats": [1, 1], "at_the_highest_saddle": "Nearest to the guest are 4 O at 1.92 to 2.00 Å and 1 O at 2.37 Å."}, "other_spins_with_energies_over_this_lowest_form": [{"unpaired_electrons": 0, "is_a_closed_shell": true, "lowest_form_eV": {"r2SCAN": 0.0, "HSE06": 0.17}, "top_of_its_path_eV": {"r2SCAN": 1.24, "HSE06": 1.51}}], "r2SCAN_as_relaxed_by_sites_in_the_supercell_eV": {"96": 0.66, "216": 0.65, "96, for the larger cell's form and saddle": 0.66}, "structures": {"about": "The cells are the host's r²SCAN ones. The atoms are those within 4.5 Å of the guest, in Å from it, as r²SCAN relaxed them. The saddle needn't lie beside the lowest form.", "space_group": "I4_1/amd (141)", "conventional_cell_ang": [[3.778, 0.0, 0.0], [0.0, 3.778, 0.0], [0.0, 0.0, 9.583]], "supercell_ang": [[0.0, 11.334, -9.583], [-11.334, 0.0, -9.583], [-11.334, 0.0, 9.583]], "lowest_form": ["Ni 0.00 0.00 0.00", "O 1.95 0.00 -0.10", "O -1.95 0.00 -0.10", "O 0.00 1.81 -0.79", "O 0.00 -1.81 -0.78", "O 0.00 -0.01 2.07", "Ti 1.97 0.00 1.96", "Ti -1.97 0.00 1.96", "Ti 2.00 1.98 -0.47", "Ti -2.00 1.98 -0.47", "Ti 2.00 -1.99 -0.47", "Ti -2.00 -1.99 -0.47", "O 1.95 1.89 1.51", "O -1.95 1.89 1.51", "O 1.95 -1.90 1.51", "O -1.95 -1.90 1.51", "O 0.00 0.00 -3.21", "Ti 0.00 1.90 -2.85", "Ti 0.00 -1.91 -2.85", "O 1.89 1.93 -2.42", "O -1.89 1.93 -2.42", "O -1.89 -1.93 -2.42", "O 1.89 -1.94 -2.42", "O 1.89 3.80 -0.06", "O -1.89 3.80 -0.06", "O 1.89 -3.81 -0.06", "O -1.89 -3.81 -0.06", "O 1.85 0.00 3.87", "O -1.85 0.00 3.87", "O 3.82 1.91 -0.87", "O -3.82 1.91 -0.87", "O 3.81 -1.92 -0.87", "O -3.81 -1.92 -0.87", "Ti 0.00 0.00 4.37", "O 0.00 3.75 2.33", "O 0.00 -3.76 2.33", "O 3.81 0.00 2.35", "O -3.81 0.00 2.35"], "highest_saddle": ["Ni 0.00 0.00 0.00", "O -1.40 0.08 -1.31", "O 0.45 -1.81 -0.51", "O 0.56 0.10 1.87", "O 0.43 1.90 -0.46", "O -1.38 -1.62 1.04", "Ti 0.52 -1.95 1.61", "O 2.25 0.08 -1.26", "Ti -1.53 -1.95 -0.97", "O -1.43 1.97 1.10", "Ti 0.49 2.12 1.60", "Ti -1.52 2.10 -0.93", "Ti 2.40 -1.85 -0.91", "O 2.34 -1.88 1.10", "Ti 2.39 2.00 -0.89", "O 2.34 2.06 1.10", "Ti -1.45 0.09 -3.30", "O 0.45 0.08 -3.67", "O -1.47 -1.83 -2.89", "O -1.47 2.00 -2.87", "O -3.32 -1.86 -0.49", "O -3.34 0.10 1.91", "O -3.33 2.00 -0.48", "Ti 0.47 0.09 3.89", "O 0.47 -1.83 3.50", "Ti 2.35 0.09 -3.27", "Ti -3.30 -1.77 1.51", "O 0.46 2.00 3.50", "O 2.39 -1.81 -2.87", "Ti -3.31 1.99 1.53", "O 2.37 1.97 -2.86", "O -1.41 -3.75 -1.29", "O 0.39 -3.75 1.92", "O -1.40 3.90 -1.29", "O 0.44 3.93 1.93"]}, "warnings_in_any_run_including_those_set_aside": {"cutoff_below_recommended": "The cutoff of 420 eV is below the recommended 500 eV.", "changed_orbitals": "An atom's p, d or f electrons moved to other orbitals or atoms between two SCF runs.", "changed_spin": "The magnetic moment of an atom or the cell changed by 0.2 Bohr magnetons between two SCF runs.", "lost_moment": "An atom or the cell lost its initial magnetic moment.", "neb_electronic_states": "The barrier may be based on energies from two different electronic states.", "neb_end_point": "The last end point is at least 0.965 eV higher than another geometry on the same side of the energy maximum, so the barrier from this end point is underestimated."}, "run_times": ["a first look at one charge, with several r²SCAN relaxations side by side, in our DFT code (97 atoms): 723 s on 16 vCPUs (AMD EPYC).", "a stretch of the search, which is many r²SCAN relaxations and elastic bands, in our DFT code, 9 runs (97 to 217 atoms): 100 to 8,555 s each on 16 vCPUs (AMD EPYC).", "r²SCAN single point, in our DFT code, 6 runs (97 atoms): 16 to 30 s each on 16 vCPUs (AMD EPYC).", "r²SCAN single point, at the higher cutoff and on the finer mesh, in our DFT code, 5 runs (217 atoms): 258 to 592 s each on 16 vCPUs (AMD EPYC).", "relaxations in r²SCAN and then in HSE06, in our DFT code, 3 runs (97 atoms): 117 to 430 s each on 16 vCPUs (AMD EPYC).", "elastic bands in r²SCAN and then in HSE06, with their ends' relaxations, in our DFT code, 2 runs (97 atoms): 629 to 1,669 s each on 16 vCPUs (AMD EPYC).", "HSE06 single point, in our DFT code, 2 runs (97 atoms): 168 to 279 s each on 16 vCPUs (AMD EPYC).", "r²SCAN single points that test a closed shell against spin-polarised states, in our DFT code (217 atoms): 639 s on 16 vCPUs (AMD EPYC).", "r²SCAN and HSE06 single points that test a closed shell against spin-polarised states, in our DFT code, 2 runs (97 atoms): 874 to 909 s each on 16 vCPUs (AMD EPYC)."]}